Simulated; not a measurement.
{"material": "amorphous SiO₂/largely crystalline HfO₂ with an oxide layer of 75% Ac and 25% Ce", "family": "dipole layers between amorphous silica and largely crystalline hafnia", "design": {"dopant": "Ac", "codopant": "Ce", "share": 25}, "added_cations_1e14_per_cm2": {"Ac": 5.44, "Ce": 1.81}, "method": "Learned potentials made this structure. NEP89 quenched the two films, and PET-MAD relaxed them, and then, with every mass set to 25 u, melted the middle of the stack at 5000 K, held it at 3200 K for 4.5 ps, cooled it to 1400 K in 9 ps and then to 100 K, and relaxed it. r²SCAN at 500 eV (PAW, Γ point, dipole correction) then relaxed it for up to 12 steps, towards 0.12 eV/Å. Atoms tagged 0 stayed where the potentials put them, and those tagged 2 moved as one body. The undoped stacks' and crystalline oxides' values were calculated beforehand in the DFT code, with the same PAW files. A threshold shift is the vacuum step of a blank, which is the same stack with a layer of HfO₂, less this stack's.", "check_against_measurements": "This method missed its check: for six elements, differences between mean shifts were 0.32 V off, where 0.25 was allowed and predicting no change gives 0.44. That supports a large change's direction, and not its size. The other quantities are unchecked. No measured shift was compared for Ac. No measured shift was compared for Ce.", "limits": "There is no silicon channel, gate metal or fixed charge, and the layer was put at the interface by hand. The potentials have no explicit long-range electrostatics. PET-MAD's energies favour large dipoles more than r²SCAN's do, so it probably exaggerates differences between layers. The slab's free faces can set its gap. The melt's height is fixed by an assumed volume for each oxide, which the added thickness mostly repeats.", "note": "This is one small glass. Its step scatters from glass to glass by 0.6 to 1.2 V, depending on the layer, so only the mean of many is a prediction. A state's shares are as the DFT code divides it among the atoms, and another division would give other shares.", "zero_of_the_shifts": "The blank only adds HfO₂ to HfO₂, which should shift nothing, yet its vacuum step lies 0.26 ± 0.05 V from that of the stack with no layer, for an unknown cause. So the zero of these shifts is unsure by about that much, and those from the blank were mostly more negative than the measured ones.", "threshold_shift_of_all_cells_V": {"mean": -0.518, "standard_error": 0.067, "cells": 126, "mean_from_the_stack_with_no_layer": -0.249}, "r2SCAN": {"vacuum_step_hafnia_less_silica_eV": -1.792, "slab_gap_eV": 1.459, "highest_filled_state_shares": {"O": 0.95, "Si": 0.03, "Hf": 0.0, "Ac": 0.01, "Ce": 0.01}, "lowest_empty_state_shares": {"O": 0.04, "Si": 0.0, "Hf": 0.0, "Ac": 0.0, "Ce": 0.95}, "threshold_shift_V": 0.248, "largest_force_left_eV_per_angstrom": 0.119, "dopants": {"Ac": {"effective_coordination_number": 5.72, "oxygen_bond_angstrom": 2.525, "share_of_its_oxygens_on_Si": 0.5, "share_of_its_oxygens_on_Hf": 0.46}, "Ce": {"effective_coordination_number": 4.55, "oxygen_bond_angstrom": 2.2, "share_of_its_oxygens_on_Si": 0.55, "share_of_its_oxygens_on_Hf": 0.45}}, "Si_O_Si_bridges": 43, "oxygens_on_one_Si": 12, "O_O_bonds": 0}, "structure_from_the_learned_potentials": {"cell_angstrom": [10.5, 10.5, 30.0], "elements": "O Si Si Si O O O Si O O O O O O O Si O O Si Si O O Si O O Si O O Si O Si O Si O Si O O O Si O O O O O Si Si O O O Si O O O O Si O O Si O O O O O Si O Si O Si Si Si O O O O O Hf O Hf O O Hf Hf Hf Hf Hf O O O Hf O O O O Hf O Hf O O O O O O O O O O O O O Hf O Hf Hf O Hf Hf O O O O Hf Hf O O O Hf O O Hf O Hf Hf Hf O O O Hf O O O O Hf O O O O Ac O O Ac O O O Ac O Ac Ac O O O Ce O O Ac Ce", "tags": "111010100110101011000100100011101000011111101111011010101000010100111010111121111111212121222221221212221222122122211111211122211122221122122121111111111111111111111", "positions_angstrom": [[1.252, 0.906, 17.539], [6.457, 8.527, 10.518], [4.07, 1.666, 12.896], [6.634, 8.382, 7.513], [7.958, 2.103, 12.195], [3.826, 2.789, 8.828], [4.896, 8.926, 10.95], [9.465, 2.589, 8.28], [0.504, 2.255, 7.817], [6.982, 4.507, 11.548], [0.232, 7.346, 11.056], [0.215, 10.23, 7.774], [4.9, 8.05, 13.49], [9.564, 5.928, 6.093], [7.449, 9.018, 11.656], [0.152, 10.073, 6.139], [1.144, 3.499, 11.282], [5.761, 2.624, 10.535], [8.408, 1.641, 5.844], [4.251, 2.934, 7.288], [5.741, 6.997, 7.515], [1.181, 1.07, 10.007], [5.97, 5.375, 7.436], [7.142, 5.053, 6.372], [6.482, 6.882, 10.43], [5.689, 0.572, 6.106], [8.088, 7.968, 6.969], [10.138, 7.206, 8.404], [0.268, 2.189, 10.789], [1.934, 5.903, 12.059], [7.197, 5.459, 10.219], [8.391, 1.663, 7.479], [4.191, 2.974, 10.342], [6.766, 9.087, 8.955], [2.854, 0.858, 6.152], [1.548, 0.157, 5.479], [4.211, 0.313, 5.436], [3.495, 1.958, 11.393], [10.258, 6.435, 9.809], [10.169, 2.646, 19.185], [5.533, 2.446, 13.075], [1.633, 7.205, 16.943], [3.532, 4.459, 10.652], [4.683, 4.481, 6.989], [0.842, 7.629, 15.562], [4.152, 8.932, 12.397], [6.974, 5.454, 14.455], [9.472, 2.53, 9.887], [3.076, 2.492, 6.226], [6.639, 2.936, 11.873], [1.046, 5.399, 9.583], [6.43, 4.784, 8.871], [8.817, 5.708, 10.1], [9.149, 4.119, 7.884], [8.375, 4.704, 14.682], [2.651, 0.53, 7.762], [4.056, 0.016, 12.98], [9.586, 7.378, 6.87], [9.504, 0.503, 5.445], [8.792, 3.213, 5.445], [6.974, 1.133, 5.255], [3.007, 2.188, 13.968], [6.045, 9.573, 6.6], [9.122, 1.958, 13.433], [5.433, 1.809, 7.142], [8.686, 4.574, 6.39], [10.272, 1.491, 12.123], [1.164, 7.523, 12.477], [1.963, 4.871, 10.791], [1.196, 0.878, 8.396], [9.117, 0.476, 14.092], [10.424, 8.464, 5.973], [4.928, 0.758, 17.455], [4.938, 10.381, 20.733], [1.367, 2.686, 21.103], [6.174, 9.494, 17.134], [10.116, 1.271, 22.93], [3.058, 4.055, 20.577], [4.853, 7.824, 21.039], [5.032, 5.141, 20.512], [4.71, 1.402, 19.391], [10.081, 4.166, 20.504], [10.227, 9.002, 20.608], [6.503, 9.032, 20.566], [6.616, 5.05, 24.318], [8.23, 5.052, 20.182], [4.867, 9.002, 24.683], [8.296, 2.556, 21.034], [4.867, 7.634, 23.212], [7.034, 10.4, 19.053], [3.111, 3.8, 22.732], [6.616, 6.518, 22.924], [10.119, 3.799, 22.735], [10.115, 5.049, 24.321], [3.114, 1.27, 22.927], [8.321, 1.497, 19.18], [4.863, 3.753, 24.683], [1.368, 8.999, 24.684], [6.766, 0.049, 15.588], [10.115, 6.518, 22.928], [8.139, 3.044, 14.398], [1.368, 3.752, 24.695], [1.365, 0.942, 24.745], [8.366, 0.945, 24.744], [8.648, 4.668, 16.305], [8.362, 6.197, 24.742], [6.623, 3.798, 22.735], [4.867, 0.943, 24.737], [3.034, 2.587, 19.185], [4.866, 2.384, 23.211], [6.623, 9.047, 22.729], [1.269, 1.268, 19.587], [1.365, 7.634, 23.21], [1.364, 6.195, 24.742], [8.366, 7.636, 23.21], [1.37, 6.567, 19.067], [4.826, 2.666, 21.099], [10.293, 7.914, 18.942], [10.462, 5.174, 18.585], [1.44, 7.788, 20.997], [10.116, 10.296, 24.315], [3.131, 9.178, 20.682], [3.027, 0.093, 19.202], [1.428, 6.898, 14.164], [3.117, 6.519, 22.928], [6.618, 10.299, 24.314], [10.118, 9.048, 22.728], [6.994, 7.939, 16.12], [6.638, 3.912, 20.648], [8.343, 8.248, 21.029], [1.365, 2.386, 23.219], [8.368, 2.388, 23.217], [3.115, 10.295, 24.314], [8.371, 3.753, 24.694], [8.412, 1.869, 17.27], [1.383, 10.295, 20.963], [3.115, 5.048, 24.319], [6.619, 1.27, 22.924], [6.296, 7.98, 18.842], [4.867, 6.196, 24.745], [8.369, 9.002, 24.685], [4.735, 6.537, 19.091], [3.115, 9.047, 22.727], [3.128, 7.988, 19.0], [2.524, 8.542, 12.27], [0.054, 2.534, 14.264], [6.444, 2.256, 16.032], [6.436, 2.632, 19.045], [9.748, 7.581, 15.738], [8.194, 8.808, 13.902], [0.09, 8.662, 13.07], [3.051, 5.372, 18.939], [9.796, 0.193, 19.64], [8.441, 6.611, 17.723], [1.301, 5.202, 20.748], [5.05, 6.591, 15.341], [1.243, 0.178, 13.58], [9.701, 5.111, 13.867], [5.633, 5.72, 17.561], [1.4, 9.211, 15.442], [1.334, 4.369, 13.862], [4.437, 8.663, 16.604], [1.775, 4.431, 15.733], [0.05, 3.097, 16.819], [2.612, 9.624, 17.234]]}, "structure_after_r2SCAN": {"cell_angstrom": [10.5, 10.5, 30.0], "elements": "O Si Si Si O O O Si O O O O O O O Si O O Si Si O O Si O O Si O O Si O Si O Si O Si O O O Si O O O O O Si Si O O O Si O O O O Si O O Si O O O O O Si O Si O Si Si Si O O O O O Hf O Hf O O Hf Hf Hf Hf Hf O O O Hf O O O O Hf O Hf O O O O O O O O O O O O O Hf O Hf Hf O Hf Hf O O O O Hf Hf O O O Hf O O Hf O Hf Hf Hf O O O Hf O O O O Hf O O O O Ac O O Ac O O O Ac O Ac Ac O O O Ce O O Ac Ce", "tags": "111010100110101011000100100011101000011111101111011010101000010100111010111121111111212121222221221212221222122122211111211122211122221122122121111111111111111111111", "positions_angstrom": [[1.092, 0.615, 17.607], [6.414, 8.524, 10.508], [3.983, 1.591, 12.846], [6.634, 8.382, 7.513], [7.898, 2.107, 12.211], [3.826, 2.789, 8.828], [4.834, 8.874, 10.938], [9.465, 2.589, 8.28], [0.504, 2.255, 7.817], [6.928, 4.502, 11.551], [0.265, 7.296, 11.031], [0.215, 10.23, 7.774], [4.942, 7.992, 13.479], [9.564, 5.928, 6.093], [7.38, 9.035, 11.652], [0.152, 10.073, 6.139], [1.082, 3.417, 11.305], [5.746, 2.604, 10.522], [8.408, 1.641, 5.844], [4.251, 2.934, 7.288], [5.741, 6.997, 7.515], [1.146, 1.028, 10.008], [5.97, 5.375, 7.436], [7.142, 5.053, 6.372], [6.46, 6.877, 10.425], [5.689, 0.572, 6.106], [8.088, 7.968, 6.969], [10.138, 7.206, 8.404], [0.206, 2.113, 10.802], [1.845, 5.776, 12.099], [7.175, 5.454, 10.224], [8.391, 1.663, 7.479], [4.171, 2.918, 10.346], [6.766, 9.087, 8.955], [2.854, 0.858, 6.152], [1.548, 0.157, 5.479], [4.211, 0.313, 5.436], [3.477, 1.828, 11.314], [10.248, 6.4, 9.795], [9.997, 2.369, 19.252], [5.421, 2.43, 13.048], [1.465, 7.004, 16.99], [3.471, 4.373, 10.711], [4.683, 4.481, 6.989], [0.705, 7.433, 15.586], [4.127, 8.853, 12.406], [6.801, 5.131, 14.508], [9.44, 2.498, 9.882], [3.076, 2.492, 6.226], [6.574, 2.928, 11.882], [1.007, 5.318, 9.585], [6.43, 4.784, 8.871], [8.798, 5.698, 10.106], [9.149, 4.119, 7.884], [8.241, 4.447, 14.707], [2.651, 0.53, 7.762], [3.986, -0.062, 12.99], [9.586, 7.378, 6.87], [9.504, 0.503, 5.445], [8.792, 3.213, 5.445], [6.974, 1.133, 5.255], [2.861, 2.123, 13.853], [6.045, 9.573, 6.6], [9.021, 1.802, 13.453], [5.433, 1.809, 7.142], [8.686, 4.574, 6.39], [10.194, 1.414, 12.124], [1.126, 7.38, 12.505], [1.9, 4.778, 10.808], [1.196, 0.878, 8.396], [9.035, 0.293, 14.032], [10.424, 8.464, 5.973], [4.696, 0.47, 17.521], [4.755, 10.09, 20.782], [1.191, 2.4, 21.162], [5.995, 9.27, 17.147], [9.916, 0.994, 22.976], [2.876, 3.78, 20.613], [4.658, 7.535, 21.094], [4.86, 4.858, 20.516], [4.517, 1.116, 19.448], [9.897, 3.898, 20.537], [10.029, 8.72, 20.653], [6.31, 8.74, 20.592], [6.416, 4.772, 24.365], [8.039, 4.765, 20.241], [4.667, 8.724, 24.73], [8.09, 2.266, 21.092], [4.667, 7.356, 23.259], [6.854, 10.132, 19.112], [2.911, 3.522, 22.779], [6.415, 6.24, 22.97], [9.919, 3.522, 22.782], [9.915, 4.771, 24.368], [2.913, 0.993, 22.974], [8.145, 1.227, 19.228], [4.663, 3.475, 24.73], [1.168, 8.721, 24.731], [6.624, -0.116, 15.684], [9.914, 6.241, 22.975], [8.035, 2.781, 14.507], [1.168, 3.474, 24.742], [1.165, 0.664, 24.792], [8.165, 0.668, 24.79], [8.575, 4.459, 16.314], [8.162, 5.919, 24.789], [6.422, 3.52, 22.782], [4.666, 0.666, 24.784], [2.854, 2.321, 19.231], [4.666, 2.106, 23.258], [6.423, 8.77, 22.776], [1.069, 0.975, 19.664], [1.165, 7.356, 23.256], [1.164, 5.918, 24.789], [8.166, 7.358, 23.257], [1.186, 6.304, 19.113], [4.636, 2.383, 21.154], [10.126, 7.658, 18.987], [10.282, 4.913, 18.645], [1.248, 7.501, 21.051], [9.916, 10.018, 24.362], [2.948, 8.882, 20.726], [2.83, -0.176, 19.292], [1.347, 6.685, 14.221], [2.917, 6.242, 22.974], [6.418, 10.021, 24.361], [9.918, 8.77, 22.775], [6.818, 7.723, 16.154], [6.452, 3.626, 20.689], [8.148, 7.961, 21.081], [1.165, 2.109, 23.266], [8.168, 2.11, 23.263], [2.915, 10.017, 24.361], [8.171, 3.476, 24.74], [8.259, 1.646, 17.35], [1.186, 9.998, 21.028], [2.914, 4.77, 24.366], [6.419, 0.992, 22.971], [6.076, 7.718, 18.874], [4.667, 5.918, 24.792], [8.169, 8.724, 24.732], [4.55, 6.249, 19.084], [2.915, 8.769, 22.774], [2.951, 7.719, 19.034], [2.502, 8.403, 12.341], [-0.053, 2.365, 14.311], [6.275, 2.128, 16.16], [6.243, 2.357, 19.079], [9.614, 7.356, 15.753], [8.018, 8.66, 13.927], [0.02, 8.448, 13.135], [2.853, 5.098, 18.989], [9.61, -0.086, 19.703], [8.261, 6.376, 17.737], [1.12, 4.923, 20.803], [4.913, 6.389, 15.273], [1.144, 0.009, 13.549], [9.507, 4.88, 13.802], [5.425, 5.446, 17.551], [1.289, 9.007, 15.492], [1.15, 4.21, 13.865], [4.252, 8.428, 16.593], [1.638, 4.216, 15.726], [-0.083, 2.848, 16.87], [2.467, 9.384, 17.28]]}, "run_times": ["melt and quench of 2 cells with the learned potential PET-MAD, 64 runs (165 atoms): 2,107 to 7,137 s each on 4 vCPUs (AMD EPYC, Intel Xeon).", "r²SCAN relaxation, 128 runs (165 atoms): 450 to 18,720 s each on 16 vCPUs (AMD EPYC, Intel Xeon).", "HSE06 single point, 4 runs (165 atoms): 809 to 3,202 s each on 16 vCPUs (AMD EPYC, Intel Xeon)."]}